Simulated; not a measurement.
{"formula": "Ca2Au2Sn", "space_group": "Immm", "property": "Bader charges", "method": {"name": "r²SCAN, with Bader's analysis of the density", "program": "our DFT code", "known_error": "In our tests on over 100 crystals, our DFT code's and VASP's mean charges of an element differed by 0.01 e in the median, and by about 0.3 e at most, in perchlorates, where our DFT code's match a calculation with all the electrons."}, "notes": ["A Bader charge is not an oxidation state: in a salt it's usually smaller, and in an alloy it also counts how the atoms share the space.", "Our own script averages the atoms' charges, and gives any maximum of the density on a bond between two like atoms of a non-metal or metalloid to those atoms.", "Electrons between the atoms, as in an electride, count as an atom's unless the density has a maximum there.", "The values leave out spin–orbit coupling."], "structure": {"cell": {"a": 4.482, "b": 6.396, "c": 8.55}, "sites": [["Ca", "4i", 0, 0, 0.2946], ["Au", "4g", 0, 0.2853, 0], ["Sn", "2b", 0, 0.5, 0.5]], "relaxed_in": "r²SCAN", "starting_structure": "a calculated one from the Alexandria database"}, "values": {"mean_charges_e": {"Ca": 1.42, "Au": -1.17, "Sn": -0.51}, "mean_basin_volumes_Å3": {"Ca": 14.4, "Au": 30.6, "Sn": 32.6}}, "ground_state": {"method": "r²SCAN", "program": "our DFT code", "energy_above_hull_meV_per_atom": 27, "magnetic_order": "none"}, "run_times": {"this_property": ["Our DFT code, r²SCAN single point with Bader charges (5 atoms, 768 k-points): 17 s on 4 vCPUs (AMD EPYC)."]}}